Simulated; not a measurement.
{"material": "CoAl on 6H-SiC(000-1)", "family": "contacts to silicon carbide", "design": {"semiconductor": "6H-SiC", "face": "(000-1)", "contact": "CoAl"}, "name": "CoAl on 6H-SiC(000-1)", "semiconductor": "6H-SiC", "semiconductor_face": "(000-1)", "contact": "CoAl", "contact_structure": "CsCl type", "contact_space_group": "Pm-3m", "spin": "none, so any magnetic order is left out", "terminating_element": null, "segregated_element": null, "method": "Periodic cells of alternating semiconductor and contact, each with two interfaces and its own orientation of the contact, which takes the strain. The learned potential PET-MAD chose each cell's endings and arrangement. Our DFT code then relaxed all but the semiconductor's middle in r²SCAN (PAW, 480 eV). A barrier joins r²SCAN's Fermi level to the bulk's HSE06 band edges through the electrostatic potential in that middle, with spin–orbit coupling in the valence edge. It is the named face's, and the interface energy is the mean of that face's and the opposite one's. The interface energy is against the bulk semiconductor and the strained contact, whose strain energy is the learned potential's, at the chemical potentials given, which are in the middle of any range that is left free, and against the pure element for any added atoms. That with no reservoir has each cell at the potentials that favour it least, of those that the two crystals allow. A relaxation has settled once its forces are under 0.12 eV/Å and the next step promises under 0.03 eV, or once they are under 0.35 eV/Å and two steps have gained under 0.03 eV.", "check_against_measurements": {"summary": "This method failed its comparison with measurements on such contacts. Against 8 published barriers of cleanly laid or reacted contacts on bare 6H-SiC, it was 0.39 eV off (root mean square), and 0.18 eV too high on average. Seven more, on oxygen-covered 3C-SiC, were 0.71 eV too low. Over all 15, the difference between two contacts was 0.51 eV off, which is worse than the 0.41 eV of predicting none, and had the right sign in only 12 of 23 pairs that differ by 0.2 eV or more. Most compounds, and interface energies, are unchecked. The calculated gaps are 0.11 to 0.14 eV under the measured ones in Hara's thesis (Kyoto University). So these values are this method's, and aren't known to be a real contact's.", "properties": {}}, "notes": ["on this polar face the barrier is rough, as the potential's slope in the semiconductor's middle is followed in a straight line to the face", "every interface is clean and at 0 K; the search lets the outer 3 to 4 Å of each crystal mix, which for a reactive metal can take up most or all of the contact, as that may be only 11 Å thick", "the search is short and can miss the lowest arrangement, and the barriers have no image lowering or band bending", "the k-mesh is shifted to leave out the zone's centre, so states at a band's very edge aren't sampled; a negative barrier means that the Fermi level lies in the band, and its size is rough", "VASP supplied the band edges' small steps from the k-mesh to the true extrema, and the spin–orbit shift", "the search could add or remove outer atoms, so the element that meets the contact needn't be the one that usually ends this face"], "electron_barrier_eV": 0.87, "hole_barrier_eV": 2.04, "hse06_band_gap_eV": 2.91, "interface_energy_J_per_m2": 1.74, "interface_energy_with_no_reservoir_J_per_m2": 2.26, "values_are": "means over the cells", "cells_without_a_result": 0, "barrier_standard_error_eV": 0.16, "barrier_standard_error_is": "from the 0.27 eV by which such a contact's cells usually scatter", "chemical_potentials_against_the_elements_eV": {"Si": -0.36, "C": -0.36, "Co": -0.54, "Al": -0.54}, "cells": [{"contact_face": "(100)", "contact_strains_percent": [-1.9, -5.7], "area_angstrom2": 73.8, "formula": "C72Al40Co44Si81", "electron_barrier_eV": 0.75, "hole_barrier_eV": 2.16, "interface_energy_J_per_m2": 1.7, "rough_electron_barrier_at_the_opposite_face_eV": 0.78, "k_mesh": [6, 2, 1], "largest_force_eV_per_angstrom": 0.065, "relaxation_settled": true, "thickest_mixed_layer_angstrom": 0.0, "contact_atoms": 84, "contact_atoms_over_3.6_angstrom_from_the_semiconductors": 50, "structure_from_the_learned_potential": {"lattice_angstrom": [[4.615, 2.664, 0.0], [-9.23, 10.658, 0.0], [-2.687, 3.593, 34.567]], "species": ["Co", "Co", "Co", "Co", "Co", "Co", "Co", "Co", "Co", "Co", "Al", "Al", "Al", "Al", "Al", "Al", "Al", "Al", "Al", "Al", "Co", "Co", "Co", "Co", "Si", "Si", "Si", "Si", "Si", "Si", "Si", "Si", "Si", "C", "C", "C", "C", "C", "C", "C", "C", "C", "Si", "Si", "Si", "Si", "Si", "Si", "Si", "Si", "Si", "C", "C", "C", "C", "C", "C", "C", "C", "C", "Si", "Si", "Si", "Si", "Si", "Si", "Si", "Si", "Si", "C", "C", "C", "C", "C", "C", "C", "C", "C", "Si", "Si", "Si", "Si", "Si", "Si", "Si", "Si", "Si", "C", "C", "C", "C", "C", "C", "C", "C", "C", "Si", "Si", "Si", "Si", "Si", "Si", "Si", "Si", "Si", "C", "C", "C", "C", "C", "C", "C", "C", "C", "Si", "Si", "Si", "Si", "Si", "Si", "Si", "Si", "Si", "C", "C", "C", "C", "C", "C", "C", "C", "C", "Si", "Si", "Si", "Si", "Si", "Si", "Si", "Si", "Si", "C", "C", "C", "C", "C", "C", "C", "C", "C", "Si", "Si", "Si", "Si", "Si", "Si", "Si", "Si", "Si", "C", "C", "C", "C", "C", "C", "C", "C", "C", "Si", "Si", "Si", "Si", "Si", "Si", "Si", "Si", "Si", "Co", "Co", "Co", "Co", "Co", "Co", "Co", "Co", "Co", "Co", "Al", "Al", "Al", "Al", "Al", "Al", "Al", "Al", "Al", "Al", "Co", "Co", "Co", "Co", "Co", "Co", "Co", "Co", "Co", "Co", "Al", "Al", "Al", "Al", "Al", "Al", "Al", "Al", "Al", "Al", "Co", "Co", "Co", "Co", "Co", "Co", "Co", "Co", "Co", "Co", "Al", "Al", "Al", "Al", "Al", "Al", "Al", "Al", "Al", "Al"], "cartesian_positions_angstrom": [[-3.688, 10.119, -14.636], [-2.311, 7.733, -14.639], [-3.232, 4.018, -14.631], [-7.367, 11.181, -14.624], [-0.939, 5.375, -14.615], [-5.046, 12.488, -14.609], [-4.61, 6.387, -14.59], [-6.004, 8.801, -14.587], [2.791, 4.25, -14.553], [0.46, 2.957, -14.553], [0.939, 4.884, -13.177], [0.085, 1.036, -13.169], [-1.882, 9.571, -13.176], [-4.132, 8.272, -13.158], [-7.857, 9.316, -13.144], [-1.475, 3.548, -13.14], [-0.477, 7.191, -13.146], [2.333, 2.282, -13.136], [-5.523, 10.649, -13.134], [-2.771, 5.878, -13.135], [2.914, 3.988, -11.782], [0.293, 3.202, -11.779], [-6.02, 8.787, -11.781], [-4.631, 6.38, -11.781], [-1.525, 4.411, -10.473], [3.054, 1.808, -10.468], [-0.018, 7.137, -10.428], [-7.676, 9.742, -10.429], [-3.065, 7.107, -10.385], [-4.609, 9.783, -10.385], [-1.584, 9.746, -10.305], [1.47, 4.513, -10.268], [0.025, 1.685, -10.269], [-4.624, 11.568, -9.815], [-1.526, 6.203, -9.815], [-7.651, 11.501, -9.775], [-3.097, 3.616, -9.776], [-3.098, 8.873, -9.756], [-0.017, 3.532, -9.725], [-4.625, 6.223, -9.723], [-6.155, 8.874, -9.725], [3.047, 3.553, -9.723], [-1.532, 6.213, -7.894], [-4.617, 11.555, -7.894], [-3.081, 3.579, -7.868], [-7.673, 11.531, -7.868], [-3.083, 8.879, -7.857], [-4.61, 6.224, -7.852], [-6.146, 8.883, -7.853], [-0.005, 3.54, -7.845], [3.062, 3.557, -7.843], [-9.23, 10.662, -7.263], [0.003, 5.327, -7.264], [-3.08, 10.664, -7.262], [-1.536, 7.989, -7.262], [-6.141, 10.657, -7.25], [-3.071, 5.342, -7.25], [1.537, 2.652, -7.248], [-1.551, 2.672, -7.248], [-4.615, 7.994, -7.24], [-6.148, 10.66, -5.348], [-4.614, 7.994, -5.343], [-3.078, 10.66, -5.353], [-3.072, 5.333, -5.347], [-1.537, 7.992, -5.353], [-1.542, 2.667, -5.345], [0.001, 5.332, -5.353], [0.002, -0.0, -5.352], [1.538, 2.66, -5.345], [1.54, 0.886, -4.724], [-6.154, 8.882, -4.724], [-4.613, 11.548, -4.724], [-4.614, 6.217, -4.724], [-3.074, 8.883, -4.726], [1.537, 6.219, -4.724], [-1.536, 6.218, -4.724], [3.077, 3.552, -4.726], [-0.0, 3.554, -4.726], [1.538, 0.888, -2.831], [-6.153, 8.882, -2.831], [-4.615, 11.546, -2.831], [-4.615, 6.217, -2.831], [-3.077, 8.882, -2.831], [1.538, 6.217, -2.831], [-1.538, 6.217, -2.831], [3.077, 3.553, -2.831], [0.0, 3.553, -2.831], [0.0, 1.776, -2.204], [-7.692, 9.77, -2.204], [-6.153, 12.434, -2.204], [-1.538, 9.77, -2.204], [-4.615, 9.77, -2.204], [0.0, 7.105, -2.204], [-3.077, 7.105, -2.204], [1.538, 4.441, -2.204], [-1.538, 4.441, -2.204], [0.0, 1.776, -0.317], [-7.692, 9.77, -0.317], [-6.153, 12.434, -0.317], [-1.538, 9.77, -0.317], [-4.615, 9.77, -0.317], [0.0, 7.105, -0.317], [-3.077, 7.105, -0.317], [1.538, 4.441, -0.317], [-1.538, 4.441, -0.317], [-6.153, 10.658, 0.307], [-4.615, 7.993, 0.307], [-3.077, 10.658, 0.307], [-3.077, 5.329, 0.307], [-1.538, 7.993, 0.307], [-1.538, 2.664, 0.307], [0.0, 5.329, 0.307], [0.0, 0.0, 0.307], [1.538, 2.664, 0.307], [-6.153, 10.658, 2.2], [-4.615, 7.993, 2.2], [-3.077, 10.658, 2.2], [-3.077, 5.329, 2.2], [-1.538, 7.993, 2.2], [-1.538, 2.664, 2.2], [0.0, 5.329, 2.2], [0.0, 0.0, 2.2], [1.538, 2.664, 2.2], [0.0, 1.776, 2.831], [-7.692, 9.77, 2.831], [-6.153, 12.434, 2.831], [-1.538, 9.77, 2.831], [-4.615, 9.77, 2.831], [0.0, 7.105, 2.831], [-3.077, 7.105, 2.831], [1.538, 4.441, 2.831], [-1.538, 4.441, 2.831], [-0.006, 1.784, 4.718], [-7.682, 9.773, 4.725], [-6.153, 12.432, 4.714], [-1.533, 9.758, 4.719], [-4.615, 9.768, 4.714], [0.003, 7.092, 4.709], [-3.084, 7.108, 4.709], [1.539, 4.43, 4.709], [-1.547, 4.447, 4.709], [1.532, 0.902, 5.371], [-6.142, 8.866, 5.372], [-4.606, 11.549, 5.341], [-4.606, 6.195, 5.348], [-3.084, 8.888, 5.347], [1.546, 6.196, 5.334], [-1.551, 6.231, 5.334], [3.081, 3.54, 5.347], [-0.012, 3.569, 5.347], [-4.588, 11.558, 7.21], [-1.568, 6.25, 7.21], [1.554, 6.17, 7.21], [-3.087, 8.891, 7.227], [3.082, 3.533, 7.228], [-0.038, 3.601, 7.229], [-4.588, 6.155, 7.23], [1.504, 0.934, 7.262], [-6.128, 8.825, 7.264], [-6.145, 10.661, 7.778], [-3.022, 5.245, 7.845], [-0.042, 5.412, 7.846], [-1.506, 2.611, 7.862], [-1.565, 8.043, 7.862], [-4.557, 7.91, 7.88], [1.498, 2.752, 7.881], [-9.223, 10.638, 7.905], [-3.086, 10.668, 7.906], [-6.152, 10.669, 9.566], [-2.775, 4.844, 9.704], [-0.265, 5.827, 9.704], [-4.286, 7.462, 9.73], [1.245, 3.213, 9.73], [-1.332, 2.334, 9.747], [-1.718, 8.332, 9.747], [-4.56, 13.23, 9.826], [-3.124, 10.742, 9.827], [-0.844, 4.127, 10.998], [0.078, 7.858, 10.997], [1.48, 5.456, 11.002], [-2.222, 6.542, 11.0], [-7.343, 9.964, 11.127], [-4.954, 11.343, 11.139], [0.49, 1.736, 11.138], [-5.939, 7.542, 11.141], [2.879, 3.11, 11.153], [-3.553, 8.924, 11.154], [-2.68, 4.661, 12.622], [-0.379, 6.004, 12.623], [-5.444, 9.441, 12.627], [-6.848, 11.872, 12.625], [0.994, 3.622, 12.646], [-4.054, 7.038, 12.648], [-1.311, 2.289, 12.672], [-1.746, 8.373, 12.674], [-4.534, 13.198, 12.702], [-3.138, 10.782, 12.705], [-0.843, 4.148, 14.101], [1.46, 5.48, 14.1], [-2.214, 6.516, 14.104], [0.097, 7.85, 14.104], [-7.289, 9.997, 14.099], [-4.999, 11.318, 14.098], [0.545, 1.749, 14.108], [2.842, 3.076, 14.106], [-3.601, 8.908, 14.111], [-5.899, 7.582, 14.114], [-3.142, 10.787, 15.564], [-4.532, 13.192, 15.559], [-1.305, 2.277, 15.567], [-2.683, 4.667, 15.583], [-4.059, 7.049, 15.58], [-5.448, 9.453, 15.567], [-6.84, 11.862, 15.562], [1.002, 3.61, 15.57], [-0.377, 6.001, 15.583], [-1.752, 8.383, 15.577], [-7.301, 9.996, 17.018], [0.548, 1.731, 17.022], [-0.837, 4.135, 17.031], [-2.218, 6.529, 17.058], [-3.6, 8.92, 17.017], [-4.992, 11.326, 17.002], [2.854, 3.066, 17.005], [1.469, 5.469, 17.027], [0.091, 7.859, 17.058], [-5.909, 7.589, 17.021], [-3.15, 10.798, 18.469], [-4.53, 13.189, 18.482], [-1.295, 2.257, 18.476], [-2.68, 4.664, 18.511], [-4.064, 7.063, 18.511], [-5.456, 9.466, 18.469], [-6.842, 11.855, 18.482], [1.014, 3.59, 18.475], [-0.373, 5.998, 18.515], [-1.758, 8.395, 18.506]]}, "structure_relaxed_in_r2scan": {"lattice_angstrom": [[4.615, 2.664, 0.0], [-9.23, 10.658, 0.0], [-2.689, 3.595, 34.641]], "species": ["Co", "Co", "Co", "Co", "Co", "Co", "Co", "Co", "Co", "Co", "Al", "Al", "Al", "Al", "Al", "Al", "Al", "Al", "Al", "Al", "Co", "Co", "Co", "Co", "Si", "Si", "Si", "Si", "Si", "Si", "Si", "Si", "Si", "C", "C", "C", "C", "C", "C", "C", "C", "C", "Si", "Si", "Si", "Si", "Si", "Si", "Si", "Si", "Si", "C", "C", "C", "C", "C", "C", "C", "C", "C", "Si", "Si", "Si", "Si", "Si", "Si", "Si", "Si", "Si", "C", "C", "C", "C", "C", "C", "C", "C", "C", "Si", "Si", "Si", "Si", "Si", "Si", "Si", "Si", "Si", "C", "C", "C", "C", "C", "C", "C", "C", "C", "Si", "Si", "Si", "Si", "Si", "Si", "Si", "Si", "Si", "C", "C", "C", "C", "C", "C", "C", "C", "C", "Si", "Si", "Si", "Si", "Si", "Si", "Si", "Si", "Si", "C", "C", "C", "C", "C", "C", "C", "C", "C", "Si", "Si", "Si", "Si", "Si", "Si", "Si", "Si", "Si", "C", "C", "C", "C", "C", "C", "C", "C", "C", "Si", "Si", "Si", "Si", "Si", "Si", "Si", "Si", "Si", "C", "C", "C", "C", "C", "C", "C", "C", "C", "Si", "Si", "Si", "Si", "Si", "Si", "Si", "Si", "Si", "Co", "Co", "Co", "Co", "Co", "Co", "Co", "Co", "Co", "Co", "Al", "Al", "Al", "Al", "Al", "Al", "Al", "Al", "Al", "Al", "Co", "Co", "Co", "Co", "Co", "Co", "Co", "Co", "Co", "Co", "Al", "Al", "Al", "Al", "Al", "Al", "Al", "Al", "Al", "Al", "Co", "Co", "Co", "Co", "Co", "Co", "Co", "Co", "Co", "Co", "Al", "Al", "Al", "Al", "Al", "Al", "Al", "Al", "Al", "Al"], "cartesian_positions_angstrom": [[-3.673, 10.118, -14.67], [-2.304, 7.746, -14.676], [-3.222, 4.017, -14.668], [-7.362, 11.189, -14.652], [-0.934, 5.385, -14.656], [-5.033, 12.487, -14.64], [-4.605, 6.4, -14.642], [-5.989, 8.798, -14.635], [2.794, 4.249, -14.591], [0.46, 2.963, -14.591], [0.95, 4.85, -13.22], [0.059, 1.067, -13.214], [-1.849, 9.588, -13.194], [-4.14, 8.265, -13.172], [-7.83, 9.341, -13.185], [-1.466, 3.55, -13.169], [-0.441, 7.2, -13.194], [2.339, 2.288, -13.162], [-5.507, 10.64, -13.171], [-2.77, 5.896, -13.18], [2.931, 3.929, -11.748], [0.248, 3.248, -11.747], [-6.042, 8.822, -11.77], [-4.609, 6.338, -11.771], [-1.527, 4.398, -10.479], [3.044, 1.809, -10.48], [-0.022, 7.132, -10.425], [-7.679, 9.737, -10.424], [-3.061, 7.096, -10.389], [-4.616, 9.789, -10.388], [-1.577, 9.747, -10.328], [1.472, 4.511, -10.27], [0.026, 1.686, -10.272], [-4.629, 11.572, -9.801], [-1.524, 6.193, -9.802], [-7.658, 11.5, -9.768], [-3.1, 3.606, -9.767], [-3.095, 8.871, -9.758], [-0.014, 3.528, -9.705], [-4.623, 6.221, -9.72], [-6.154, 8.873, -9.72], [3.048, 3.555, -9.706], [-1.532, 6.209, -7.894], [-4.619, 11.556, -7.894], [-3.082, 3.576, -7.869], [-7.675, 11.53, -7.87], [-3.082, 8.879, -7.865], [-4.614, 6.223, -7.861], [-6.148, 8.88, -7.861], [-0.002, 3.54, -7.843], [3.064, 3.558, -7.843], [-9.23, 10.662, -7.25], [0.003, 5.327, -7.25], [-3.081, 10.662, -7.255], [-1.538, 7.988, -7.255], [-6.143, 10.654, -7.244], [-3.074, 5.34, -7.244], [1.538, 2.651, -7.236], [-1.55, 2.671, -7.236], [-4.616, 7.993, -7.237], [-6.149, 10.658, -5.35], [-4.615, 7.993, -5.347], [-3.079, 10.659, -5.354], [-3.074, 5.333, -5.35], [-1.538, 7.991, -5.354], [-1.544, 2.668, -5.344], [-0.0, 5.33, -5.352], [0.001, -0.001, -5.352], [1.538, 2.659, -5.344], [1.539, 0.885, -4.718], [-6.154, 8.882, -4.72], [-4.614, 11.547, -4.719], [-4.615, 6.216, -4.72], [-3.076, 8.882, -4.721], [1.536, 6.22, -4.718], [-1.537, 6.217, -4.719], [3.076, 3.553, -4.719], [-0.0, 3.552, -4.719], [1.538, 0.888, -2.831], [-6.153, 8.882, -2.831], [-4.615, 11.546, -2.831], [-4.615, 6.217, -2.831], [-3.077, 8.882, -2.831], [1.538, 6.217, -2.831], [-1.538, 6.217, -2.831], [3.077, 3.553, -2.831], [0.0, 3.553, -2.831], [0.0, 1.776, -2.204], [-7.692, 9.77, -2.204], [-6.153, 12.434, -2.204], [-1.538, 9.77, -2.204], [-4.615, 9.77, -2.204], [0.0, 7.105, -2.204], [-3.077, 7.105, -2.204], [1.538, 4.441, -2.204], [-1.538, 4.441, -2.204], [0.0, 1.776, -0.317], [-7.692, 9.77, -0.317], [-6.153, 12.434, -0.317], [-1.538, 9.77, -0.317], [-4.615, 9.77, -0.317], [0.0, 7.105, -0.317], [-3.077, 7.105, -0.317], [1.538, 4.441, -0.317], [-1.538, 4.441, -0.317], [-6.153, 10.658, 0.307], [-4.615, 7.993, 0.307], [-3.077, 10.658, 0.307], [-3.077, 5.329, 0.307], [-1.538, 7.993, 0.307], [-1.538, 2.664, 0.307], [0.0, 5.329, 0.307], [0.0, 0.0, 0.307], [1.538, 2.664, 0.307], [-6.153, 10.658, 2.2], [-4.615, 7.993, 2.2], [-3.077, 10.658, 2.2], [-3.077, 5.329, 2.2], [-1.538, 7.993, 2.2], [-1.538, 2.664, 2.2], [0.0, 5.329, 2.2], [0.0, 0.0, 2.2], [1.538, 2.664, 2.2], [0.0, 1.776, 2.831], [-7.692, 9.77, 2.831], [-6.153, 12.434, 2.831], [-1.538, 9.77, 2.831], [-4.615, 9.77, 2.831], [0.0, 7.105, 2.831], [-3.077, 7.105, 2.831], [1.538, 4.441, 2.831], [-1.538, 4.441, 2.831], [-0.007, 1.784, 4.725], [-7.684, 9.774, 4.736], [-6.153, 12.433, 4.72], [-1.535, 9.759, 4.725], [-4.616, 9.77, 4.72], [0.002, 7.092, 4.71], [-3.085, 7.11, 4.71], [1.539, 4.43, 4.71], [-1.548, 4.448, 4.71], [1.532, 0.906, 5.377], [-6.14, 8.866, 5.376], [-4.61, 11.549, 5.343], [-4.605, 6.194, 5.341], [-3.088, 8.889, 5.344], [1.545, 6.194, 5.325], [-1.555, 6.233, 5.325], [3.078, 3.538, 5.344], [-0.014, 3.572, 5.342], [-4.591, 11.559, 7.223], [-1.57, 6.253, 7.204], [1.555, 6.171, 7.204], [-3.092, 8.89, 7.232], [3.077, 3.534, 7.233], [-0.04, 3.606, 7.229], [-4.588, 6.155, 7.228], [1.496, 0.934, 7.282], [-6.134, 8.821, 7.281], [-6.146, 10.661, 7.798], [-3.016, 5.239, 7.835], [-0.047, 5.426, 7.834], [-1.504, 2.608, 7.848], [-1.568, 8.05, 7.847], [-4.553, 7.9, 7.893], [1.489, 2.764, 7.894], [-9.232, 10.637, 7.904], [-3.094, 10.665, 7.903], [-6.138, 10.664, 9.598], [-2.762, 4.84, 9.701], [-0.263, 5.842, 9.7], [-4.258, 7.425, 9.756], [1.225, 3.256, 9.758], [-1.328, 2.339, 9.736], [-1.714, 8.336, 9.734], [-4.564, 13.233, 9.827], [-3.126, 10.744, 9.825], [-0.811, 4.116, 10.954], [0.082, 7.896, 10.955], [1.496, 5.458, 10.962], [-2.216, 6.559, 10.958], [-7.351, 9.961, 11.129], [-4.932, 11.358, 11.144], [0.5, 1.726, 11.135], [-5.942, 7.56, 11.138], [2.897, 3.117, 11.149], [-3.542, 8.941, 11.146], [-2.673, 4.672, 12.589], [-0.367, 6.007, 12.589], [-5.437, 9.446, 12.623], [-6.841, 11.878, 12.62], [1.0, 3.63, 12.629], [-4.045, 7.043, 12.629], [-1.306, 2.307, 12.649], [-1.733, 8.371, 12.65], [-4.53, 13.21, 12.694], [-3.127, 10.781, 12.697], [-0.84, 4.161, 14.085], [1.465, 5.491, 14.082], [-2.204, 6.517, 14.078], [0.106, 7.851, 14.079], [-7.283, 10.0, 14.08], [-4.99, 11.324, 14.083], [0.548, 1.761, 14.087], [2.846, 3.09, 14.09], [-3.591, 8.908, 14.098], [-5.889, 7.581, 14.1], [-3.132, 10.79, 15.563], [-4.525, 13.202, 15.554], [-1.302, 2.295, 15.566], [-2.678, 4.675, 15.584], [-4.044, 7.041, 15.579], [-5.441, 9.454, 15.565], [-6.836, 11.871, 15.555], [1.001, 3.626, 15.57], [-0.371, 6.009, 15.585], [-1.739, 8.374, 15.576], [-7.295, 10.002, 17.015], [0.552, 1.741, 17.021], [-0.834, 4.145, 17.06], [-2.212, 6.532, 17.079], [-3.594, 8.923, 17.027], [-4.987, 11.333, 17.007], [2.86, 3.075, 17.013], [1.474, 5.475, 17.054], [0.096, 7.862, 17.079], [-5.901, 7.589, 17.033], [-3.142, 10.808, 18.487], [-4.521, 13.198, 18.497], [-1.284, 2.263, 18.501], [-2.676, 4.669, 18.541], [-4.058, 7.067, 18.536], [-5.452, 9.474, 18.488], [-6.836, 11.862, 18.498], [1.02, 3.594, 18.503], [-0.366, 6.002, 18.547], [-1.753, 8.398, 18.531]]}}, {"contact_face": "(100)", "contact_strains_percent": [-4.7, -5.7], "area_angstrom2": 57.4, "formula": "C56Al32Co36Si63", "electron_barrier_eV": 0.85, "hole_barrier_eV": 2.06, "interface_energy_J_per_m2": 1.64, "rough_electron_barrier_at_the_opposite_face_eV": 0.72, "k_mesh": [6, 4, 1], "largest_force_eV_per_angstrom": 0.054, "relaxation_settled": true, "thickest_mixed_layer_angstrom": 0.0, "contact_atoms": 68, "contact_atoms_over_3.6_angstrom_from_the_semiconductors": 41, "structure_from_the_learned_potential": {"lattice_angstrom": [[4.615, 2.664, 0.0], [-7.692, 7.993, 0.0], [1.276, 2.062, 34.788]], "species": ["Co", "Co", "Co", "Co", "Co", "Co", "Co", "Co", "Al", "Al", "Al", "Al", "Al", "Al", "Al", "Al", "Co", "Co", "Co", "Co", "Si", "Si", "Si", "Si", "Si", "Si", "Si", "C", "C", "C", "C", "C", "C", "C", "Si", "Si", "Si", "Si", "Si", "Si", "Si", "C", "C", "C", "C", "C", "C", "C", "Si", "Si", "Si", "Si", "Si", "Si", "Si", "C", "C", "C", "C", "C", "C", "C", "Si", "Si", "Si", "Si", "Si", "Si", "Si", "C", "C", "C", "C", "C", "C", "C", "Si", "Si", "Si", "Si", "Si", "Si", "Si", "C", "C", "C", "C", "C", "C", "C", "Si", "Si", "Si", "Si", "Si", "Si", "Si", "C", "C", "C", "C", "C", "C", "C", "Si", "Si", "Si", "Si", "Si", "Si", "Si", "C", "C", "C", "C", "C", "C", "C", "Si", "Si", "Si", "Si", "Si", "Si", "Si", "C", "C", "C", "C", "C", "C", "C", "Si", "Si", "Si", "Si", "Si", "Si", "Si", "Co", "Co", "Co", "Co", "Co", "Co", "Co", "Co", "Al", "Al", "Al", "Al", "Al", "Al", "Al", "Al", "Co", "Co", "Co", "Co", "Co", "Co", "Co", "Co", "Al", "Al", "Al", "Al", "Al", "Al", "Al", "Al", "Co", "Co", "Co", "Co", "Co", "Co", "Co", "Co", "Al", "Al", "Al", "Al", "Al", "Al", "Al", "Al"], "cartesian_positions_angstrom": [[0.55, 2.803, -14.738], [-3.457, 9.742, -14.733], [-0.792, 5.106, -14.679], [-2.13, 7.424, -14.674], [2.879, 4.099, -14.669], [-5.783, 8.447, -14.664], [-4.441, 6.101, -14.635], [-3.094, 3.767, -14.64], [0.098, 0.959, -13.259], [2.412, 2.28, -13.257], [-6.308, 6.599, -13.207], [1.018, 4.568, -13.209], [-1.237, 3.283, -13.203], [-3.934, 7.954, -13.199], [-0.341, 6.912, -13.187], [-2.596, 5.611, -13.176], [-5.812, 8.523, -11.855], [2.934, 4.04, -11.858], [-3.088, 3.726, -11.77], [-4.475, 6.127, -11.769], [3.106, 1.806, -10.467], [0.038, 1.791, -10.467], [-3.074, 7.101, -10.362], [-1.544, 4.448, -10.362], [1.453, 4.485, -10.331], [-6.161, 7.014, -10.33], [-0.054, 7.077, -10.299], [-6.143, 8.877, -9.811], [3.074, 3.568, -9.811], [-0.018, 3.546, -9.774], [-3.095, 8.874, -9.773], [-1.564, 6.206, -9.728], [-3.102, 3.565, -9.69], [-4.619, 6.194, -9.69], [3.079, 3.568, -7.906], [-6.14, 8.878, -7.907], [-0.003, 3.548, -7.87], [-3.083, 8.884, -7.869], [-1.545, 6.214, -7.834], [-3.075, 3.564, -7.824], [-4.605, 6.214, -7.824], [0.001, 0.012, -7.287], [1.548, 2.661, -7.287], [-1.536, 2.663, -7.253], [-4.616, 7.997, -7.253], [-1.543, 7.997, -7.243], [0.0, 5.324, -7.243], [-3.075, 5.331, -7.215], [-4.616, 8.0, -5.348], [-3.074, 5.33, -5.326], [-1.541, 7.996, -5.341], [-1.534, 2.661, -5.348], [0.001, 5.325, -5.341], [0.001, 0.005, -5.365], [1.544, 2.663, -5.365], [1.536, 0.89, -4.731], [-4.616, 6.221, -4.72], [-3.078, 8.888, -4.728], [-3.074, 3.549, -4.72], [-1.535, 6.219, -4.717], [3.078, 3.55, -4.731], [0.005, 3.548, -4.728], [1.538, 0.888, -2.831], [-4.615, 6.217, -2.831], [-3.077, 8.882, -2.831], [-3.077, 3.553, -2.831], [-1.538, 6.217, -2.831], [3.077, 3.553, -2.831], [0.0, 3.553, -2.831], [0.0, 1.776, -2.204], [-6.153, 7.105, -2.204], [-4.615, 9.77, -2.204], [0.0, 7.105, -2.204], [-3.077, 7.105, -2.204], [1.538, 4.441, -2.204], [-1.538, 4.441, -2.204], [0.0, 1.776, -0.317], [-6.153, 7.105, -0.317], [-4.615, 9.77, -0.317], [0.0, 7.105, -0.317], [-3.077, 7.105, -0.317], [1.538, 4.441, -0.317], [-1.538, 4.441, -0.317], [-4.615, 7.993, 0.307], [-3.077, 5.329, 0.307], [-1.538, 7.993, 0.307], [-1.538, 2.664, 0.307], [0.0, 5.329, 0.307], [0.0, 0.0, 0.307], [1.538, 2.664, 0.307], [-4.615, 7.993, 2.2], [-3.077, 5.329, 2.2], [-1.538, 7.993, 2.2], [-1.538, 2.664, 2.2], [0.0, 5.329, 2.2], [0.0, 0.0, 2.2], [1.538, 2.664, 2.2], [0.0, 1.776, 2.831], [-6.153, 7.105, 2.831], [-4.615, 9.77, 2.831], [0.0, 7.105, 2.831], [-3.077, 7.105, 2.831], [1.538, 4.441, 2.831], [-1.538, 4.441, 2.831], [-0.006, 1.782, 4.706], [-6.158, 7.109, 4.706], [-4.612, 9.762, 4.706], [0.007, 7.102, 4.733], [-3.073, 7.095, 4.706], [1.541, 4.445, 4.733], [-1.543, 4.436, 4.721], [1.528, 0.901, 5.326], [-4.622, 6.229, 5.343], [-3.07, 8.863, 5.326], [-3.068, 3.556, 5.414], [-1.536, 6.206, 5.345], [3.085, 3.537, 5.344], [-0.006, 3.557, 5.345], [-3.063, 8.838, 7.198], [1.511, 0.917, 7.198], [-1.534, 6.201, 7.223], [-0.009, 3.559, 7.222], [3.098, 3.502, 7.223], [-4.646, 6.256, 7.222], [-3.066, 3.555, 7.347], [-3.025, 10.579, 7.833], [-4.655, 8.073, 7.834], [-1.512, 7.949, 7.852], [1.516, 2.705, 7.852], [-3.112, 5.408, 7.887], [-1.484, 2.589, 7.886], [-0.01, 5.32, 7.907], [-2.771, 10.174, 9.687], [-4.88, 8.496, 9.686], [-3.373, 5.896, 9.714], [-1.194, 2.119, 9.717], [-1.35, 7.7, 9.736], [1.38, 2.971, 9.736], [-0.006, 5.322, 9.816], [-5.476, 6.823, 10.988], [3.171, 2.503, 10.986], [0.875, 1.189, 10.991], [-3.148, 8.154, 10.99], [-4.169, 4.482, 11.136], [1.798, 4.803, 11.14], [-1.779, 5.858, 11.158], [-0.429, 3.521, 11.159], [-2.679, 9.994, 12.639], [-4.992, 8.671, 12.64], [-2.299, 4.0, 12.644], [-0.942, 1.654, 12.665], [-3.654, 6.349, 12.661], [-1.342, 7.682, 12.693], [1.367, 2.989, 12.698], [0.014, 5.335, 12.742], [-5.472, 6.846, 14.142], [-3.17, 8.176, 14.139], [3.195, 2.493, 14.146], [0.881, 1.159, 14.149], [-1.828, 5.838, 14.15], [-0.472, 3.491, 14.156], [-4.12, 4.515, 14.154], [1.851, 4.831, 14.16], [0.009, 5.337, 15.638], [-1.34, 7.672, 15.636], [-2.679, 9.993, 15.649], [-0.945, 1.663, 15.648], [-2.297, 4.006, 15.642], [-3.646, 6.343, 15.641], [-4.986, 8.664, 15.648], [1.362, 2.997, 15.642], [-4.127, 4.508, 17.113], [-5.466, 6.829, 17.125], [0.882, 1.168, 17.124], [-0.469, 3.507, 17.126], [-1.818, 5.841, 17.124], [-3.158, 8.161, 17.138], [3.189, 2.497, 17.14], [1.839, 4.837, 17.112], [0.001, 5.343, 18.605], [-1.339, 7.662, 18.625], [-2.678, 9.984, 18.615], [-0.948, 1.673, 18.602], [-2.298, 4.016, 18.605], [-3.642, 6.332, 18.625], [-4.977, 8.656, 18.615], [1.36, 3.005, 18.602]]}, "structure_relaxed_in_r2scan": {"lattice_angstrom": [[4.615, 2.664, 0.0], [-7.692, 7.993, 0.0], [1.273, 2.064, 34.892]], "species": ["Co", "Co", "Co", "Co", "Co", "Co", "Co", "Co", "Al", "Al", "Al", "Al", "Al", "Al", "Al", "Al", "Co", "Co", "Co", "Co", "Si", "Si", "Si", "Si", "Si", "Si", "Si", "C", "C", "C", "C", "C", "C", "C", "Si", "Si", "Si", "Si", "Si", "Si", "Si", "C", "C", "C", "C", "C", "C", "C", "Si", "Si", "Si", "Si", "Si", "Si", "Si", "C", "C", "C", "C", "C", "C", "C", "Si", "Si", "Si", "Si", "Si", "Si", "Si", "C", "C", "C", "C", "C", "C", "C", "Si", "Si", "Si", "Si", "Si", "Si", "Si", "C", "C", "C", "C", "C", "C", "C", "Si", "Si", "Si", "Si", "Si", "Si", "Si", "C", "C", "C", "C", "C", "C", "C", "Si", "Si", "Si", "Si", "Si", "Si", "Si", "C", "C", "C", "C", "C", "C", "C", "Si", "Si", "Si", "Si", "Si", "Si", "Si", "C", "C", "C", "C", "C", "C", "C", "Si", "Si", "Si", "Si", "Si", "Si", "Si", "Co", "Co", "Co", "Co", "Co", "Co", "Co", "Co", "Al", "Al", "Al", "Al", "Al", "Al", "Al", "Al", "Co", "Co", "Co", "Co", "Co", "Co", "Co", "Co", "Al", "Al", "Al", "Al", "Al", "Al", "Al", "Al", "Co", "Co", "Co", "Co", "Co", "Co", "Co", "Co", "Al", "Al", "Al", "Al", "Al", "Al", "Al", "Al"], "cartesian_positions_angstrom": [[0.551, 2.813, -14.773], [-3.447, 9.738, -14.766], [-0.784, 5.106, -14.711], [-2.121, 7.423, -14.705], [2.881, 4.108, -14.721], [-5.775, 8.443, -14.711], [-4.431, 6.104, -14.67], [-3.081, 3.767, -14.679], [0.093, 0.972, -13.32], [2.42, 2.27, -13.32], [-6.284, 6.62, -13.237], [1.051, 4.575, -13.239], [-1.244, 3.27, -13.215], [-3.944, 7.95, -13.214], [-0.307, 6.925, -13.213], [-2.6, 5.601, -13.186], [-5.871, 8.582, -11.817], [2.957, 3.948, -11.812], [-3.078, 3.701, -11.767], [-4.487, 6.146, -11.772], [3.108, 1.808, -10.455], [0.04, 1.792, -10.454], [-3.074, 7.101, -10.376], [-1.543, 4.448, -10.376], [1.462, 4.486, -10.333], [-6.155, 7.02, -10.336], [-0.049, 7.078, -10.326], [-6.146, 8.875, -9.787], [3.073, 3.566, -9.784], [-0.014, 3.549, -9.765], [-3.09, 8.874, -9.767], [-1.56, 6.207, -9.729], [-3.097, 3.568, -9.69], [-4.615, 6.194, -9.694], [3.076, 3.565, -7.9], [-6.145, 8.877, -7.901], [-0.004, 3.548, -7.869], [-3.083, 8.883, -7.87], [-1.545, 6.215, -7.844], [-3.08, 3.562, -7.838], [-4.61, 6.211, -7.839], [-0.001, 0.007, -7.27], [1.543, 2.661, -7.27], [-1.54, 2.664, -7.246], [-4.618, 7.994, -7.247], [-1.543, 7.996, -7.236], [-0.002, 5.326, -7.235], [-3.078, 5.33, -7.216], [-4.618, 7.996, -5.351], [-3.077, 5.329, -5.334], [-1.542, 7.995, -5.344], [-1.538, 2.662, -5.35], [-0.001, 5.325, -5.344], [-0.001, 0.004, -5.363], [1.541, 2.662, -5.363], [1.536, 0.889, -4.725], [-4.617, 6.219, -4.716], [-3.08, 8.886, -4.722], [-3.077, 3.55, -4.716], [-1.538, 6.218, -4.714], [3.075, 3.551, -4.725], [0.002, 3.549, -4.722], [1.538, 0.888, -2.831], [-4.615, 6.217, -2.831], [-3.077, 8.882, -2.831], [-3.077, 3.553, -2.831], [-1.538, 6.217, -2.831], [3.077, 3.553, -2.831], [0.0, 3.553, -2.831], [0.0, 1.776, -2.204], [-6.153, 7.105, -2.204], [-4.615, 9.77, -2.204], [0.0, 7.105, -2.204], [-3.077, 7.105, -2.204], [1.538, 4.441, -2.204], [-1.538, 4.441, -2.204], [0.0, 1.776, -0.317], [-6.153, 7.105, -0.317], [-4.615, 9.77, -0.317], [0.0, 7.105, -0.317], [-3.077, 7.105, -0.317], [1.538, 4.441, -0.317], [-1.538, 4.441, -0.317], [-4.615, 7.993, 0.307], [-3.077, 5.329, 0.307], [-1.538, 7.993, 0.307], [-1.538, 2.664, 0.307], [0.0, 5.329, 0.307], [0.0, 0.0, 0.307], [1.538, 2.664, 0.307], [-4.615, 7.993, 2.2], [-3.077, 5.329, 2.2], [-1.538, 7.993, 2.2], [-1.538, 2.664, 2.2], [0.0, 5.329, 2.2], [0.0, 0.0, 2.2], [1.538, 2.664, 2.2], [0.0, 1.776, 2.831], [-6.153, 7.105, 2.831], [-4.615, 9.77, 2.831], [0.0, 7.105, 2.831], [-3.077, 7.105, 2.831], [1.538, 4.441, 2.831], [-1.538, 4.441, 2.831], [-0.007, 1.783, 4.707], [-6.159, 7.11, 4.706], [-4.613, 9.762, 4.706], [0.004, 7.103, 4.739], [-3.074, 7.096, 4.707], [1.539, 4.445, 4.738], [-1.545, 4.437, 4.724], [1.525, 0.903, 5.319], [-4.624, 6.233, 5.34], [-3.07, 8.862, 5.319], [-3.068, 3.557, 5.417], [-1.539, 6.206, 5.343], [3.086, 3.536, 5.34], [-0.011, 3.557, 5.342], [-3.063, 8.841, 7.192], [1.511, 0.919, 7.191], [-1.54, 6.204, 7.227], [-0.012, 3.557, 7.226], [3.097, 3.503, 7.222], [-4.648, 6.259, 7.222], [-3.073, 3.554, 7.363], [-3.02, 10.575, 7.823], [-4.658, 8.082, 7.824], [-1.512, 7.948, 7.842], [1.512, 2.71, 7.839], [-3.119, 5.418, 7.9], [-1.482, 2.582, 7.9], [-0.022, 5.316, 7.903], [-2.762, 10.18, 9.68], [-4.872, 8.503, 9.682], [-3.388, 5.919, 9.74], [-1.18, 2.095, 9.741], [-1.356, 7.714, 9.728], [1.389, 2.963, 9.724], [-0.012, 5.321, 9.81], [-5.448, 6.815, 10.96], [3.177, 2.53, 10.95], [0.883, 1.199, 10.965], [-3.136, 8.16, 10.971], [-4.169, 4.469, 11.137], [1.787, 4.81, 11.138], [-1.761, 5.865, 11.148], [-0.414, 3.533, 11.149], [-2.676, 10.005, 12.626], [-4.982, 8.675, 12.627], [-2.292, 4.003, 12.649], [-0.936, 1.655, 12.662], [-3.647, 6.353, 12.658], [-1.34, 7.692, 12.686], [1.379, 2.984, 12.69], [0.017, 5.336, 12.747], [-5.47, 6.855, 14.141], [-3.168, 8.185, 14.126], [3.202, 2.494, 14.146], [0.89, 1.158, 14.151], [-1.825, 5.843, 14.138], [-0.465, 3.488, 14.151], [-4.116, 4.52, 14.149], [1.858, 4.831, 14.158], [0.011, 5.34, 15.65], [-1.341, 7.681, 15.647], [-2.676, 9.994, 15.67], [-0.936, 1.658, 15.667], [-2.291, 4.01, 15.652], [-3.643, 6.354, 15.652], [-4.977, 8.668, 15.67], [1.372, 2.993, 15.661], [-4.125, 4.514, 17.143], [-5.461, 6.83, 17.174], [0.887, 1.167, 17.176], [-0.464, 3.507, 17.149], [-1.816, 5.847, 17.141], [-3.153, 8.162, 17.177], [3.192, 2.5, 17.184], [1.841, 4.841, 17.147], [0.0, 5.348, 18.645], [-1.336, 7.66, 18.677], [-2.675, 9.982, 18.668], [-0.945, 1.678, 18.651], [-2.293, 4.025, 18.642], [-3.63, 6.335, 18.677], [-4.967, 8.657, 18.667], [1.362, 3.01, 18.652]]}}, {"contact_face": "(110)", "contact_strains_percent": [2.7, -5.7], "area_angstrom2": 65.6, "formula": "C64Al42Co43Si70", "electron_barrier_eV": 1.0, "hole_barrier_eV": 1.91, "interface_energy_J_per_m2": 1.88, "rough_electron_barrier_at_the_opposite_face_eV": 1.64, "k_mesh": [6, 2, 1], "largest_force_eV_per_angstrom": 0.089, "relaxation_settled": true, "thickest_mixed_layer_angstrom": 0.0, "contact_atoms": 85, "contact_atoms_over_3.6_angstrom_from_the_semiconductors": 60, "structure_from_the_learned_potential": {"lattice_angstrom": [[4.615, 2.664, 0.0], [-6.153, 10.658, 0.0], [-0.556, 2.341, 36.365]], "species": ["Al", "Al", "Al", "Al", "Al", "Al", "Co", "Co", "Co", "Co", "Co", "Co", "Co", "Co", "Co", "Al", "Co", "Al", "Al", "Al", "Al", "Al", "Co", "Co", "Si", "Si", "Si", "Si", "Si", "Si", "Si", "Si", "C", "C", "C", "C", "C", "C", "C", "C", "Si", "Si", "Si", "Si", "Si", "Si", "Si", "Si", "C", "C", "C", "C", "C", "C", "C", "C", "Si", "Si", "Si", "Si", "Si", "Si", "Si", "Si", "C", "C", "C", "C", "C", "C", "C", "C", "Si", "Si", "Si", "Si", "Si", "Si", "Si", "Si", "C", "C", "C", "C", "C", "C", "C", "C", "Si", "Si", "Si", "Si", "Si", "Si", "Si", "Si", "C", "C", "C", "C", "C", "C", "C", "C", "Si", "Si", "Si", "Si", "Si", "Si", "Si", "Si", "C", "C", "C", "C", "C", "C", "C", "C", "Si", "Si", "Si", "Si", "Si", "Si", "Si", "Si", "C", "C", "C", "C", "C", "C", "C", "C", "Si", "Si", "Si", "Si", "Si", "Si", "Si", "Si", "C", "C", "C", "C", "C", "C", "C", "C", "Si", "Si", "Si", "Si", "Si", "Si", "Co", "Co", "Co", "Co", "Co", "Co", "Co", "Al", "Al", "Al", "Al", "Al", "Al", "Co", "Co", "Co", "Co", "Co", "Co", "Al", "Al", "Al", "Al", "Al", "Al", "Al", "Al", "Al", "Al", "Al", "Al", "Co", "Co", "Co", "Co", "Co", "Co", "Al", "Al", "Al", "Al", "Al", "Al", "Co", "Co", "Co", "Co", "Co", "Co", "Al", "Al", "Al", "Al", "Al", "Al", "Co", "Co", "Co", "Co", "Co", "Co"], "cartesian_positions_angstrom": [[3.78, 3.066, -14.753], [1.473, 1.732, -14.753], [-2.64, 8.837, -14.717], [1.723, 6.61, -14.716], [-0.556, 5.295, -14.7], [-0.302, 10.185, -14.701], [-0.703, 2.855, -14.794], [-2.49, 11.278, -14.794], [-0.452, 7.747, -14.75], [-2.742, 6.384, -14.75], [-4.818, 9.957, -14.776], [1.604, 4.164, -14.776], [-1.49, 9.526, -12.768], [-1.722, 4.598, -12.769], [0.286, 1.107, -12.746], [2.768, 4.832, -12.765], [2.644, 2.354, -12.749], [-3.658, 10.632, -12.765], [-1.591, 7.05, -12.704], [0.698, 8.414, -12.704], [-1.357, 11.938, -12.691], [0.434, 3.508, -12.691], [0.589, 5.968, -12.581], [-3.764, 8.178, -12.583], [-1.534, 9.743, -10.501], [-1.56, 4.46, -10.501], [0.02, 1.713, -10.48], [3.031, 1.829, -10.481], [0.028, 7.043, -10.386], [-3.117, 7.164, -10.385], [-4.585, 9.73, -10.348], [1.518, 4.489, -10.346], [-0.009, 3.532, -9.817], [-1.563, 11.552, -9.818], [0.001, 8.856, -9.776], [-1.563, 6.234, -9.776], [-4.599, 11.526, -9.757], [3.065, 3.58, -9.757], [1.56, 6.233, -9.695], [-3.054, 8.897, -9.695], [-1.546, 11.549, -7.904], [-0.003, 3.547, -7.904], [-0.0, 8.876, -7.882], [-1.544, 6.222, -7.882], [3.076, 3.561, -7.875], [-4.609, 11.544, -7.876], [1.546, 6.224, -7.837], [-3.068, 8.887, -7.837], [-0.005, 5.324, -7.257], [-0.008, 10.658, -7.257], [1.535, 2.667, -7.257], [-1.539, 13.322, -7.258], [-3.076, 5.339, -7.235], [-3.071, 10.667, -7.238], [-1.532, 7.991, -7.234], [-1.529, 2.667, -7.238], [-4.619, 7.994, -5.359], [-3.073, 10.664, -5.35], [-3.076, 5.334, -5.348], [-1.533, 7.992, -5.348], [-1.532, 2.664, -5.35], [-0.002, 5.326, -5.358], [0.001, -0.001, -5.36], [1.537, 2.667, -5.36], [-1.537, 11.549, -4.716], [1.538, 0.89, -4.72], [0.001, 8.885, -4.714], [-3.078, 8.882, -4.72], [1.538, 6.217, -4.72], [-1.536, 6.216, -4.714], [3.078, 3.551, -4.72], [0.002, 3.553, -4.716], [-1.538, 11.546, -2.831], [1.538, 0.888, -2.831], [0.0, 8.882, -2.831], [-3.077, 8.882, -2.831], [1.538, 6.217, -2.831], [-1.538, 6.217, -2.831], [3.077, 3.553, -2.831], [0.0, 3.553, -2.831], [-3.077, 12.434, -2.204], [0.0, 1.776, -2.204], [-1.538, 9.77, -2.204], [-4.615, 9.77, -2.204], [0.0, 7.105, -2.204], [-3.077, 7.105, -2.204], [1.538, 4.441, -2.204], [-1.538, 4.441, -2.204], [-3.077, 12.434, -0.317], [0.0, 1.776, -0.317], [-1.538, 9.77, -0.317], [-4.615, 9.77, -0.317], [0.0, 7.105, -0.317], [-3.077, 7.105, -0.317], [1.538, 4.441, -0.317], [-1.538, 4.441, -0.317], [-4.615, 7.993, 0.307], [-3.077, 10.658, 0.307], [-3.077, 5.329, 0.307], [-1.538, 7.993, 0.307], [-1.538, 2.664, 0.307], [0.0, 5.329, 0.307], [0.0, 0.0, 0.307], [1.538, 2.664, 0.307], [-4.615, 7.993, 2.2], [-3.077, 10.658, 2.2], [-3.077, 5.329, 2.2], [-1.538, 7.993, 2.2], [-1.538, 2.664, 2.2], [0.0, 5.329, 2.2], [0.0, 0.0, 2.2], [1.538, 2.664, 2.2], [-3.077, 12.434, 2.831], [0.0, 1.776, 2.831], [-1.538, 9.77, 2.831], [-4.615, 9.77, 2.831], [0.0, 7.105, 2.831], [-3.077, 7.105, 2.831], [1.538, 4.441, 2.831], [-1.538, 4.441, 2.831], [-3.086, 12.438, 4.72], [-0.002, 1.764, 4.709], [-1.543, 9.765, 4.704], [-4.616, 9.781, 4.725], [0.0, 7.092, 4.72], [-3.066, 7.096, 4.725], [1.552, 4.447, 4.721], [-1.547, 4.442, 4.709], [-1.547, 11.548, 5.311], [1.528, 0.913, 5.388], [-0.0, 8.87, 5.312], [-3.08, 8.878, 5.353], [1.539, 6.226, 5.383], [-1.52, 6.193, 5.389], [3.086, 3.546, 5.383], [-0.002, 3.549, 5.274], [0.01, 3.556, 7.104], [-0.019, 8.893, 7.173], [-1.536, 11.519, 7.173], [-3.116, 8.856, 7.243], [3.084, 3.529, 7.295], [1.523, 6.231, 7.295], [-1.491, 6.156, 7.311], [1.51, 0.955, 7.31], [-0.038, 10.633, 7.819], [-1.53, 7.953, 7.819], [-3.105, 10.68, 7.819], [-1.499, 2.684, 7.814], [-3.096, 5.375, 7.913], [-6.121, 10.613, 7.912], [1.492, 2.78, 7.925], [0.08, 5.226, 7.926], [0.862, 4.043, 9.432], [-3.423, 6.138, 9.634], [-5.623, 9.948, 9.635], [-1.422, 2.733, 9.644], [-1.423, 8.102, 9.674], [-2.923, 10.702, 9.673], [-0.654, 10.282, 9.752], [2.02, 4.715, 11.29], [-0.241, 3.409, 11.312], [-2.256, 6.936, 11.372], [-4.348, 10.558, 11.373], [0.034, 8.284, 11.455], [-2.038, 11.87, 11.458], [-0.124, 5.869, 11.473], [1.946, 2.282, 11.474], [-0.376, 0.974, 11.497], [-2.418, 4.513, 11.497], [-2.119, 9.431, 11.697], [-4.393, 8.118, 11.74], [1.04, 6.519, 13.495], [3.091, 2.966, 13.495], [0.778, 1.646, 13.504], [-1.26, 5.177, 13.504], [-3.289, 8.757, 13.647], [-0.993, 10.083, 13.651], [-1.399, 2.742, 13.479], [0.911, 4.076, 13.491], [-3.426, 6.295, 13.559], [-1.127, 7.624, 13.557], [-5.49, 9.869, 13.56], [-3.189, 11.195, 13.558], [-0.107, 5.854, 15.538], [1.942, 2.304, 15.538], [-2.149, 9.413, 15.633], [-2.415, 4.522, 15.537], [-0.365, 0.972, 15.537], [-4.458, 8.08, 15.626], [-0.238, 3.412, 15.523], [-4.335, 10.526, 15.584], [-2.279, 6.964, 15.583], [2.07, 4.745, 15.518], [-2.028, 11.856, 15.586], [0.027, 8.298, 15.586], [0.918, 4.078, 17.551], [-3.183, 11.189, 17.6], [-1.127, 7.628, 17.599], [-1.389, 2.746, 17.551], [-5.491, 9.857, 17.598], [-3.435, 6.296, 17.599], [0.79, 1.639, 17.563], [-3.308, 8.744, 17.623], [-1.259, 5.186, 17.562], [3.097, 2.971, 17.561], [-0.999, 10.076, 17.624], [1.05, 6.519, 17.562], [1.945, 2.302, 19.586], [-2.155, 9.408, 19.626], [-0.106, 5.852, 19.581], [-0.364, 0.97, 19.581], [-4.462, 8.075, 19.626], [-2.413, 4.521, 19.587], [-4.337, 10.518, 19.62], [-2.281, 6.964, 19.61], [-0.235, 3.411, 19.572], [-2.027, 11.852, 19.61], [0.023, 8.296, 19.62], [2.072, 4.743, 19.572]]}, "structure_relaxed_in_r2scan": {"lattice_angstrom": [[4.615, 2.664, 0.0], [-6.153, 10.658, 0.0], [-0.554, 2.343, 36.367]], "species": ["Al", "Al", "Al", "Al", "Al", "Al", "Co", "Co", "Co", "Co", "Co", "Co", "Co", "Co", "Co", "Al", "Co", "Al", "Al", "Al", "Al", "Al", "Co", "Co", "Si", "Si", "Si", "Si", "Si", "Si", "Si", "Si", "C", "C", "C", "C", "C", "C", "C", "C", "Si", "Si", "Si", "Si", "Si", "Si", "Si", "Si", "C", "C", "C", "C", "C", "C", "C", "C", "Si", "Si", "Si", "Si", "Si", "Si", "Si", "Si", "C", "C", "C", "C", "C", "C", "C", "C", "Si", "Si", "Si", "Si", "Si", "Si", "Si", "Si", "C", "C", "C", "C", "C", "C", "C", "C", "Si", "Si", "Si", "Si", "Si", "Si", "Si", "Si", "C", "C", "C", "C", "C", "C", "C", "C", "Si", "Si", "Si", "Si", "Si", "Si", "Si", "Si", "C", "C", "C", "C", "C", "C", "C", "C", "Si", "Si", "Si", "Si", "Si", "Si", "Si", "Si", "C", "C", "C", "C", "C", "C", "C", "C", "Si", "Si", "Si", "Si", "Si", "Si", "Si", "Si", "C", "C", "C", "C", "C", "C", "C", "C", "Si", "Si", "Si", "Si", "Si", "Si", "Co", "Co", "Co", "Co", "Co", "Co", "Co", "Al", "Al", "Al", "Al", "Al", "Al", "Co", "Co", "Co", "Co", "Co", "Co", "Al", "Al", "Al", "Al", "Al", "Al", "Al", "Al", "Al", "Al", "Al", "Al", "Co", "Co", "Co", "Co", "Co", "Co", "Al", "Al", "Al", "Al", "Al", "Al", "Co", "Co", "Co", "Co", "Co", "Co", "Al", "Al", "Al", "Al", "Al", "Al", "Co", "Co", "Co", "Co", "Co", "Co"], "cartesian_positions_angstrom": [[3.779, 3.068, -14.724], [1.473, 1.733, -14.724], [-2.64, 8.838, -14.704], [1.722, 6.612, -14.704], [-0.567, 5.291, -14.689], [-0.313, 10.18, -14.689], [-0.702, 2.854, -14.789], [-2.492, 11.282, -14.789], [-0.451, 7.737, -14.744], [-2.752, 6.394, -14.744], [-4.818, 9.955, -14.758], [1.6, 4.168, -14.758], [-1.494, 9.515, -12.754], [-1.734, 4.601, -12.754], [0.297, 1.095, -12.723], [2.768, 4.843, -12.75], [2.638, 2.369, -12.724], [-3.649, 10.628, -12.75], [-1.598, 7.054, -12.693], [0.698, 8.406, -12.694], [-1.358, 11.939, -12.679], [0.434, 3.507, -12.679], [0.575, 5.969, -12.621], [-3.77, 8.166, -12.622], [-1.541, 9.738, -10.496], [-1.568, 4.457, -10.496], [0.021, 1.718, -10.472], [3.035, 1.826, -10.473], [0.038, 7.036, -10.394], [-3.119, 7.175, -10.395], [-4.588, 9.727, -10.348], [1.513, 4.489, -10.349], [-0.014, 3.536, -9.81], [-1.562, 11.545, -9.811], [0.006, 8.856, -9.786], [-1.559, 6.238, -9.786], [-4.595, 11.526, -9.757], [3.067, 3.582, -9.758], [1.563, 6.228, -9.69], [-3.056, 8.9, -9.691], [-1.546, 11.548, -7.898], [-0.003, 3.546, -7.898], [0.004, 8.874, -7.883], [-1.544, 6.226, -7.883], [3.077, 3.562, -7.872], [-4.607, 11.543, -7.872], [1.548, 6.226, -7.837], [-3.065, 8.888, -7.838], [-0.004, 5.326, -7.257], [-0.005, 10.657, -7.256], [1.537, 2.666, -7.254], [-1.538, 13.322, -7.253], [-3.074, 5.338, -7.232], [-3.072, 10.665, -7.233], [-1.529, 7.992, -7.233], [-1.531, 2.666, -7.232], [-4.619, 7.992, -5.358], [-3.074, 10.662, -5.348], [-3.076, 5.334, -5.347], [-1.534, 7.992, -5.347], [-1.534, 2.665, -5.348], [-0.004, 5.326, -5.358], [-0.0, -0.0, -5.356], [1.537, 2.665, -5.357], [-1.537, 11.548, -4.715], [1.538, 0.889, -4.718], [0.0, 8.884, -4.713], [-3.077, 8.881, -4.719], [1.537, 6.217, -4.719], [-1.536, 6.217, -4.713], [3.076, 3.552, -4.718], [0.002, 3.554, -4.715], [-1.538, 11.546, -2.831], [1.538, 0.888, -2.831], [0.0, 8.882, -2.831], [-3.077, 8.882, -2.831], [1.538, 6.217, -2.831], [-1.538, 6.217, -2.831], [3.077, 3.553, -2.831], [0.0, 3.553, -2.831], [-3.077, 12.434, -2.204], [0.0, 1.776, -2.204], [-1.538, 9.77, -2.204], [-4.615, 9.77, -2.204], [0.0, 7.105, -2.204], [-3.077, 7.105, -2.204], [1.538, 4.441, -2.204], [-1.538, 4.441, -2.204], [-3.077, 12.434, -0.317], [0.0, 1.776, -0.317], [-1.538, 9.77, -0.317], [-4.615, 9.77, -0.317], [0.0, 7.105, -0.317], [-3.077, 7.105, -0.317], [1.538, 4.441, -0.317], [-1.538, 4.441, -0.317], [-4.615, 7.993, 0.307], [-3.077, 10.658, 0.307], [-3.077, 5.329, 0.307], [-1.538, 7.993, 0.307], [-1.538, 2.664, 0.307], [0.0, 5.329, 0.307], [0.0, 0.0, 0.307], [1.538, 2.664, 0.307], [-4.615, 7.993, 2.2], [-3.077, 10.658, 2.2], [-3.077, 5.329, 2.2], [-1.538, 7.993, 2.2], [-1.538, 2.664, 2.2], [0.0, 5.329, 2.2], [0.0, 0.0, 2.2], [1.538, 2.664, 2.2], [-3.077, 12.434, 2.831], [0.0, 1.776, 2.831], [-1.538, 9.77, 2.831], [-4.615, 9.77, 2.831], [0.0, 7.105, 2.831], [-3.077, 7.105, 2.831], [1.538, 4.441, 2.831], [-1.538, 4.441, 2.831], [-3.086, 12.438, 4.72], [0.001, 1.765, 4.709], [-1.54, 9.768, 4.706], [-4.616, 9.779, 4.727], [-0.001, 7.094, 4.72], [-3.069, 7.098, 4.727], [1.552, 4.447, 4.721], [-1.547, 4.445, 4.709], [-1.549, 11.549, 5.312], [1.529, 0.911, 5.387], [-0.002, 8.869, 5.312], [-3.075, 8.881, 5.347], [1.539, 6.227, 5.379], [-1.523, 6.196, 5.387], [3.088, 3.547, 5.379], [-0.004, 3.55, 5.271], [0.011, 3.557, 7.099], [-0.011, 8.9, 7.18], [-1.526, 11.524, 7.18], [-3.107, 8.862, 7.238], [3.081, 3.534, 7.292], [1.526, 6.226, 7.291], [-1.495, 6.162, 7.31], [1.514, 0.95, 7.31], [-0.028, 10.64, 7.794], [-1.524, 7.961, 7.822], [-3.096, 10.683, 7.823], [-1.498, 2.686, 7.806], [-3.096, 5.369, 7.914], [-6.126, 10.617, 7.915], [1.488, 2.779, 7.922], [0.076, 5.225, 7.922], [0.857, 4.044, 9.42], [-3.422, 6.103, 9.642], [-5.652, 9.966, 9.642], [-1.412, 2.735, 9.641], [-1.438, 8.114, 9.677], [-2.919, 10.681, 9.678], [-0.631, 10.29, 9.705], [2.007, 4.707, 11.258], [-0.232, 3.415, 11.307], [-2.259, 6.921, 11.363], [-4.363, 10.565, 11.365], [0.026, 8.284, 11.458], [-2.039, 11.862, 11.459], [-0.126, 5.867, 11.461], [1.945, 2.281, 11.462], [-0.387, 0.983, 11.499], [-2.416, 4.497, 11.499], [-2.122, 9.429, 11.68], [-4.396, 8.116, 11.71], [1.039, 6.516, 13.5], [3.089, 2.966, 13.5], [0.779, 1.643, 13.502], [-1.26, 5.176, 13.501], [-3.289, 8.756, 13.627], [-0.996, 10.079, 13.629], [-1.4, 2.741, 13.47], [0.912, 4.075, 13.473], [-3.426, 6.294, 13.549], [-1.128, 7.62, 13.552], [-5.489, 9.867, 13.55], [-3.192, 11.194, 13.553], [-0.107, 5.852, 15.538], [1.942, 2.304, 15.538], [-2.151, 9.412, 15.621], [-2.414, 4.519, 15.535], [-0.366, 0.971, 15.536], [-4.459, 8.079, 15.614], [-0.237, 3.41, 15.521], [-4.338, 10.523, 15.583], [-2.282, 6.962, 15.582], [2.069, 4.743, 15.516], [-2.028, 11.853, 15.584], [0.025, 8.298, 15.584], [0.918, 4.078, 17.556], [-3.182, 11.188, 17.601], [-1.13, 7.629, 17.599], [-1.389, 2.746, 17.556], [-5.492, 9.855, 17.599], [-3.435, 6.297, 17.6], [0.79, 1.638, 17.572], [-3.31, 8.744, 17.622], [-1.259, 5.184, 17.569], [3.096, 2.972, 17.568], [-0.999, 10.074, 17.624], [1.049, 6.519, 17.571], [1.945, 2.304, 19.596], [-2.155, 9.409, 19.629], [-0.105, 5.853, 19.591], [-0.363, 0.971, 19.591], [-4.463, 8.076, 19.63], [-2.412, 4.522, 19.596], [-4.338, 10.52, 19.627], [-2.283, 6.967, 19.618], [-0.233, 3.41, 19.591], [-2.026, 11.851, 19.618], [0.024, 8.294, 19.627], [2.072, 4.747, 19.59]]}}], "notes_on_the_results": {"notes": ["the search could add or remove atoms at the chemical potentials given, as if from a reservoir, and the interface energy includes what that gained; had the two crystals been their only source, with pure elements left over, the same cells would give 2.26 J/m², or less if those elements reacted in turn"]}, "run_times": ["structure search with the learned potential PET-MAD, 6 runs (105 to 237 atoms): 562 to 1,846 s each on 16 vCPUs (AMD EPYC).", "r²SCAN relaxation in our DFT code, 3 runs (187 to 237 atoms): 311 to 392 s each on 16 vCPUs (AMD EPYC).", "r²SCAN single point in our DFT code (237 atoms): 1,397 s on 16 vCPUs (AMD EPYC).", "r²SCAN single point in our DFT code, 2 runs (187 to 219 atoms): 167 to 300 s each on 16 vCPUs (AMD EPYC)."]}